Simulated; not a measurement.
{"formula": "RbBaYCl6", "space_group": "P-31c", "property": "relaxed structure and formation energy", "method": {"name": "r²SCAN+rVV10", "program": "dft"}, "notes": ["A learned potential took the relaxation's first steps, and DFT finished it. No distortion of lower symmetry was looked for, except any that an order of spins or orbitals brings, so the crystal may be unstable against one.", "The hull is built from a list of measured and predicted phases of these elements, in the same method. Most of those were relaxed by a learned potential and then loosely by DFT, which in a few left the potential's cell as it was.", "In our tests the cohesive energies of 22 transition metals missed by 0.4 eV per atom on average, and a compound carries its elements' errors in proportion.", "The formation energy is relative to bcc Rb, bcc Ba, hcp Y (ferromagnetic in r²SCAN+rVV10, unlike the real metal; the moments lower that metal by about 40 meV per Y atom) and Cl₂ molecules.", "Our list of phases has no other structure of this formula, so none was compared.", "The gap of a halide in r²SCAN+rVV10 is typically 25 to 35% too narrow, by our tests."], "values": {"formation_energy_eV_per_atom": -2.684, "energy_above_hull_meV_per_atom": 82, "cohesive_energy_eV_per_atom": 4.38, "band_gap_eV": 5.73, "gap_is_direct": false, "least_direct_gap_eV": 5.8, "density_g_per_cm3": 2.79, "volume_Å3_per_atom": 34.72, "magnetic_order": "none", "dimensions_of_bonding": 3, "is_polar": false, "nearest_neighbours_Å": {"Y–Cl": 2.64, "Ba–Cl": 3.07, "Rb–Cl": 3.24}, "neighbours": {"Rb": "6 Cl at 3.24 Å [RbCl₆ octahedron, angles 82 to 98°]", "Ba": "6 Cl at 3.07 Å [BaCl₆ octahedron, angles 72 to 98°]", "Y": "6 Cl at 2.64 Å [YCl₆ octahedron]", "Cl": "1 Y at 2.64 Å, 1 Ba at 3.07 Å and 1 Rb at 3.24 Å"}, "lowest_mixture_of_other_formulas": [{"formula": "Ba2YCl7", "space_group": "P2_1/c", "share_of_atoms": 0.556, "formation_energy_eV_per_atom": -2.919, "structure_is_from": "the Materials Project"}, {"formula": "Rb2YCl5", "space_group": "Pnma", "share_of_atoms": 0.444, "formation_energy_eV_per_atom": -2.575, "structure_is_from": "Alexandria"}], "energy_above_that_mixture_meV_per_atom": 82}, "structure": {"cell": {"a": 7.643, "c": 12.353}, "sites": [["Rb", "2b", 0, 0, 0], ["Ba", "2c", "1/3", "2/3", 0.25], ["Y", "2d", "2/3", "1/3", 0.25], ["Cl", "12i", 0.0415, 0.3883, 0.6293]], "relaxed_in": "r²SCAN+rVV10", "before_relaxation": {"source": "a calculated one from the Alexandria database", "space_group": "P-31c", "cell": {"a": 7.693, "c": 13.416}, "sites": [["Rb", "2b", 0, 0, 0], ["Ba", "2c", "1/3", "2/3", 0.25], ["Y", "2d", "2/3", "1/3", 0.25], ["Cl", "12i", 0.042, 0.3878, 0.6373]]}}, "notes_on_the_results": {"notes": ["Through its 6 Cl, Ba shares edges with 3 Y. Through its 6 Cl, Y shares edges with 3 Ba. That count leaves out Rb.", "No moments survive from a start with parallel spins.", "The band gap is indirect, from Γ to M. The least direct gap lies at M."], "on_the_method": {"known_error": "On compounds with a large volume per atom in our tests, it missed measured formation enthalpies by 0.06 eV per atom and volumes by 1.7% on average. Its competing phases and elements may have used any of our builds. Put on one zero, their energies agreed within 0.13 meV per atom in nine of ten, but about one magnetic run in fifty ended in another state."}}, "run_times": {"relaxation_and_ground_state": ["The learned potential PET-MAD, first guess at the structure, which DFT may not use (18 atoms): 9 s on 4 vCPUs (AMD EPYC).", "r²SCAN+rVV10 single point (18 atoms, 18 k-points, spin-polarised): 43 s on 4 vCPUs (Intel Xeon).", "r²SCAN+rVV10 single point (18 atoms, 75 k-points): 5 s on 16 vCPUs (AMD EPYC).", "r²SCAN+rVV10 relaxation (18 atoms, 18 k-points, 7 steps): 9 s on 16 vCPUs (Intel Xeon).", "r²SCAN+rVV10 single point with band energies, 2 runs (18 atoms, 18 k-points): 10 s (bands at 15 k-points) and 12 s (bands at 25 k-points) on 16 vCPUs (Intel Xeon).", "Together these used 13 vCPU-minutes."]}}